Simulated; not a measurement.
{"formula": "Sc4NiPt2Zn", "space_group": "R-3m", "property": "orbital make-up of the electronic states", "method": {"name": "r²SCAN, with Löwdin's projections of the states", "program": "our DFT code", "known_error": "In our tests on 61 crystals, our DFT code and VASP agreed within 0.05 eV on a centre and 1 point on a share nine times in ten, but another choice of orbitals often changes a share by 10 to 60% of itself, and typically moves a centre by 0.1 eV, or by 0.3 for an early metal's d and 0.7 for a metal's p."}, "notes": ["Our DFT code projects the states on free atoms' orbitals, made orthogonal by Löwdin's method, and our own script averages over energy, so counts and shares are approximate.", "A shell's centre is the mean energy of the middle 80% of its filled states, over all its element's atoms, and its marks are the means around their 10% and 90% points. Its count includes its share of the bonds, so a formally empty shell has one too.", "In our tests against measurement (in arXiv:1505.05245 and arXiv:2007.11150), r²SCAN put the d states of Zn and Cd 1.6 to 3.2 eV too high.", "Energies are from the Fermi level, and states are counted down to −12 eV, or −17 for Sc 3d and Zn 3d. A shell may have gaps between its marks, so its centre is a mean and needn't be a level. Weight in a distant band can pull a mark far out, and the centre too.", "Densities of states are of both spins, and are converged to about 5%, except beside narrow peaks and in dips. Those at the Fermi level are averaged over about 0.1 eV, so beside a steep edge they take in its tail.", "The rest of the states lies in shells that aren't named, such as most elements' outer s, or in no orbital, as between the atoms. Most metals' empty p shells aren't projected on, so their neighbours' counts and shares take in part of that weight.", "The d shell of Sc is wide enough to take in part of the neighbours' states, so its weight in the filled states and at the Fermi level can be too high.", "These states are calculated without spin–orbit coupling, which would split Pt 5d."], "structure": {"cell": {"a": 4.611, "c": 22.598}, "sites": [["Sc", "6c", 0, 0, 0.1216], ["Sc", "6c", 0, 0, 0.372], ["Ni", "3a", 0, 0, 0], ["Pt", "6c", 0, 0, 0.249], ["Zn", "3b", 0, 0, 0.5]], "relaxed_in": "r²SCAN", "starting_structure": "a calculated one from the Alexandria database"}, "values": {"filled_shells": {"Sc 3d": {"electrons_per_atom": 1.9, "centre_eV": -2.5, "lower_mark_eV": -4.8, "upper_mark_eV": -0.4}, "Ni 3d": {"electrons_per_atom": 8.9, "centre_eV": -1.88, "lower_mark_eV": -2.6, "upper_mark_eV": -1.2}, "Pt 5d": {"electrons_per_atom": 9.0, "centre_eV": -4.0, "lower_mark_eV": -4.6, "upper_mark_eV": -2.9}, "Zn 3d": {"electrons_per_atom": 9.9, "centre_eV": -7.57, "lower_mark_eV": -7.6, "upper_mark_eV": -7.5}}, "states_at_the_fermi_level_per_eV_per_atom": 0.66, "mean_states_per_eV_per_atom_in_ranges_from_the_fermi_level": {"−1.5 to 0 eV": 0.53, "−0.3 to 0 eV": 0.59, "0 to 0.3 eV": 0.64, "0 to 1.5 eV": 1.0}, "shares_at_the_fermi_level_percent": {"Sc 3d": 47, "Ni 3d": 16, "Pt 5d": 9, "the rest": 28}, "states_at_the_fermi_level_per_eV_per_atom_of_its_element": {"Sc 3d": 0.63, "Ni 3d": 0.83, "Pt 5d": 0.24, "Zn 3d": 0.01}}, "ground_state": {"method": "r²SCAN", "program": "our DFT code", "energy_above_hull_meV_per_atom": 11, "magnetic_order": "none"}, "notes_on_the_results": {"notes": ["Within 1.5 eV of the Fermi level the density of states, per eV and atom and averaged over about 0.1 eV, is highest (1.76) at the upper end of that range. Within 1.5 eV of the Fermi level it is lowest (0.44) at −1.35 eV."]}, "run_times": {"this_property": ["Our DFT code, r²SCAN single point with density of states (8 atoms, 9×9×9 k-mesh, 17×17×17 k-mesh for the density of states): 27 s on 16 vCPUs (AMD EPYC)."]}}